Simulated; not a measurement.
{"formula": "TbAgTe2", "space_group": "P-42_1m", "property": "relaxed structure and formation energy", "method": {"name": "r²SCAN+rVV10", "program": "our DFT code", "known_error": "On compounds with a large volume per atom in our tests, it missed measured formation enthalpies by 0.06 eV per atom and volumes by 1.7% on average. Its competing phases and elements may have used one too. Put on one zero, their energies agreed within 0.13 meV per atom in nine of ten, but about one magnetic run in fifty ended in another state."}, "notes": ["A learned potential took the relaxation's first steps, and DFT finished it. No distortion of lower symmetry was looked for, except any that an order of spins or orbitals brings, so the crystal may be unstable against one.", "The values with spin–orbit coupling rest on a further run, with no atom moved. All the others leave it out. In our tests on six compounds, our DFT code and VASP differed by 0.01 eV per atom on average in the coupling's effect on the formation energy.", "The hull is built from a list of measured and predicted phases of these elements, in the same method. Most of those were relaxed by a learned potential and then loosely by DFT, which in a few left the potential's cell as it was.", "Our list of phases has no other structure of this formula, so none was compared.", "Tb is calculated as trivalent, with its 4f electrons held in the core, so their moment and levels are left out. Its PAW file is pslibrary's, regenerated with an added f projector that was set by agreement with VASP.", "r²SCAN+rVV10 puts Cu's and Ag's filled d levels too high, so such a compound's gap is typically 0.6 to 1.1 eV too narrow, and can close.", "Its values with spin–orbit coupling are our DFT code's without it, plus the changes that VASP finds in r²SCAN, since our DFT code can't add it with our PAW files that hold 4f electrons in the core."], "structure": {"cell": {"a": 7.106, "c": 4.643}, "sites": [["Ag", "2a", 0, 0, 0], ["Tb", "2c", 0, 0.5, 0.1949], ["Te", "4e", 0.2031, 0.7031, 0.7099]], "relaxed_in": "r²SCAN+rVV10", "before_relaxation": {"source": "a calculated one from the Materials Project", "space_group": "P-42_1m", "cell": {"a": 7.157, "c": 4.691}, "sites": [["Ag", "2a", 0, 0, 0], ["Tb", "2c", 0, 0.5, 0.2008], ["Te", "4e", 0.202, 0.702, 0.7161]]}}, "values": {"formation_energy_eV_per_atom": -1.08, "energy_above_hull_meV_per_atom": 0, "band_gap_eV": 1.06, "gap_is_direct": false, "least_direct_gap_eV": 1.09, "density_g_per_cm3": 7.39, "volume_Å3_per_atom": 29.31, "magnetic_order_without_4f_moments": "none", "formation_energy_with_spin_orbit_eV_per_atom": -1.066, "band_gap_with_spin_orbit_eV": 0.98, "least_direct_gap_with_spin_orbit_eV": 1.01, "dimensions_of_bonding": 3, "is_polar": false, "nearest_neighbours_Å": {"Ag–Te": 2.89, "Tb–Te": 3.02}, "neighbours": {"Ag": "4 Te at 2.89 Å and 4 Tb at 3.67 Å [AgTe₄ tetrahedron, angles 103 to 124°]", "Tb": "6 Te (2 at 3.02, 2 at 3.04 and 2 at 3.14 Å) and 4 Ag at 3.67 Å [TbTe₆ octahedron, angles 81 to 97°]", "Te": "2 Ag at 2.89 Å and 3 Tb (1 at 3.02, 1 at 3.04 and 1 at 3.14 Å)"}, "lowest_mixture_of_other_formulas": [{"formula": "Tb2Te3", "space_group": "Fddd", "share_of_atoms": 0.625, "formation_energy_eV_per_atom": -1.677, "structure_is_from": "the Materials Project"}, {"formula": "Ag2Te", "space_group": "P2_1/c", "share_of_atoms": 0.375, "formation_energy_eV_per_atom": -0.081, "structure_is_from": "the Materials Project"}], "energy_above_that_mixture_meV_per_atom": -1}, "notes_on_the_results": {"notes": ["The formation energy is relative to fcc Ag, hcp Tb (with weak ferromagnetic 5d moments in r²SCAN+rVV10; another order or stacking of that metal may lie slightly lower) and trigonal Te.", "The relaxed crystal is itself among the listed phases, one from the Materials Project, and the Materials Project or the COD lists a sample in its space group.", "Formation energies here have false steps from one lanthanide to the next. The energy above the hull mostly cancels these steps. These calculations overstate the lanthanides' contraction. In our r²SCAN tests against measured cells, insulators' volumes were typically 2% too large with Pr or Nd and 1 to 2% too small with Dy to Tm, against 0.5% too large with Y, La or Lu.", "No moments survive from a start with parallel spins.", "The band gap is indirect, from Γ to a point near k = (0, 0, 0.05). At their nearest, the two edges' k-points lie 0.06 Å⁻¹ apart. The least direct gap lies at a point near k = (0, 0, 0.04). Here k is in the reciprocal axes of the conventional cell.", "In VASP's r²SCAN, the gap with spin–orbit coupling is 1.01 eV, against 1.09 eV without it."]}, "run_times": {"relaxation_and_ground_state": ["Our DFT code, r²SCAN+rVV10 single point, 2 runs (8 atoms): 16 s (48 k-points, spin-polarised) and 16 s (160 k-points) on 4 vCPUs (AMD EPYC).", "Our DFT code, r²SCAN+rVV10 relaxation (8 atoms, 48 k-points, 6 steps): 19 s on 4 vCPUs (AMD EPYC).", "Our DFT code, r²SCAN+rVV10 single point with band energies, 4 runs (8 atoms, 48 k-points): from 9 s (bands at 6 k-points) to 21 s (bands at 46 k-points) on 4 vCPUs (AMD EPYC), summing to 51 s."]}}